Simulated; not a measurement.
{"formula": "RbCuBr6", "space_group": "P-1", "property": "relaxed structure and formation energy", "method": {"name": "r²SCAN+rVV10", "program": "dft"}, "notes": ["The hull is built from a list of measured and predicted phases of these elements, in the same method. Most of those were relaxed by a learned potential and then loosely by DFT, which in a few left the potential's cell as it was.", "In our tests the cohesive energies of 22 transition metals missed by 0.4 eV per atom on average, and a compound carries its elements' errors in proportion.", "A label such as Br1 counts that element's sites, in the structure's order.", "The formation energy is relative to bcc Rb, fcc Cu and solid Br₂.", "Our list of phases has no other structure of this formula, so none was compared.", "r²SCAN+rVV10 puts Cu's and Ag's filled d levels too high, so such a compound's gap is typically 1 to 2 eV too narrow, and can close."], "caution": "Some of these results are doubtful; see the notes after them.", "values": {"formation_energy_eV_per_atom": -0.641, "energy_above_hull_meV_per_atom": 49, "cohesive_energy_eV_per_atom": 2.37, "band_gap_eV": 0.14, "gap_is_direct": false, "least_direct_gap_eV": 0.46, "density_g_per_cm3": 4.36, "volume_Å3_per_atom": 29.9, "magnetic_order": "none", "dimensions_of_bonding": 3, "is_polar": false, "nearest_neighbours_Å": {"Cu–Br": 2.33, "Br–Br": 2.47, "Rb–Br": 3.41}, "neighbours": {"Rb": "12 Br at 3.41 to 4.05 Å", "Cu": "6 Br (2 at 2.33, 2 at 2.34 and 2 at 3.25 Å) [CuBr₄ square, angles 87 to 93°]", "Br1": "2 Br at 2.47 and 2.89 Å (173° apart), 1 Cu at 3.25 Å and 2 Rb at 3.41 and 3.78 Å", "Br2": "1 Cu at 2.34 Å, 1 Br at 2.89 Å (Cu–Br–Br 126°) and 2 Rb at 3.85 and 4.05 Å", "Br3": "1 Cu at 2.33 Å and 2 Rb at 3.45 and 3.50 Å"}, "lowest_mixture_of_other_formulas": [{"formula": "RbBr3", "space_group": "Pnma", "share_of_atoms": 0.5, "formation_energy_eV_per_atom": -1.063, "structure_is_by_analogy": true}, {"formula": "CuBr2", "space_group": "C2/m", "share_of_atoms": 0.375, "formation_energy_eV_per_atom": -0.422, "structure_is_from": "the Materials Project"}, {"formula": "Br2", "share_of_atoms": 0.125}], "energy_above_that_mixture_meV_per_atom": 49}, "structure": {"cell": {"a": 5.855, "b": 6.765, "c": 7.954, "alpha": 118.25, "beta": 102.33, "gamma": 107.71}, "sites": [["Rb", "1a", 0, 0, 0], ["Cu", "1f", 0.5, 0, 0.5], ["Br", "2i", 0.0934, 0.4241, 0.8713], ["Br", "2i", 0.3537, 0.3065, 0.5933], ["Br", "2i", 0.3777, 0.8978, 0.7196]], "relaxed_in": "r²SCAN+rVV10", "before_relaxation": {"source": "a calculated one from the Alexandria database", "space_group": "P-1", "cell": {"a": 6.337, "b": 7.239, "c": 7.8, "alpha": 117.3, "beta": 101.62, "gamma": 100.55}, "sites": [["Rb", "1a", 0, 0, 0], ["Cu", "1f", 0.5, 0, 0.5], ["Br", "2i", 0.0978, 0.4119, 0.8747], ["Br", "2i", 0.3135, 0.2672, 0.5704], ["Br", "2i", 0.438, 0.9411, 0.7607]]}}, "notes_on_the_results": {"notes": ["DFT reaches this structure both by itself and after a learned potential has taken the relaxation's first steps. No distortion of lower symmetry was looked for, except any that an order of spins or orbitals brings, so the crystal may be unstable against one.", "With a gap as narrow as this crystal's, r²SCAN+rVV10 can put the wrong valley lowest, as it does in Ge.", "No lower state came from starting with parallel or opposed spins.", "The band gap is indirect, from a point near k = (−0.45, 0.18, 0.2) to the zone-boundary point k = (0, 0.5, 0). The least direct gap lies at the zone-boundary point k = (0, 0.5, 0). Here k is in the reciprocal axes of the conventional cell."], "on_the_method": {"known_error": "On compounds with a large volume per atom in our tests, it missed measured formation enthalpies by 0.06 eV per atom and volumes by 1.7% on average. Its competing phases and elements may have used any of our builds. Put on one zero, their energies agreed within 0.13 meV per atom in nine of ten, but about one magnetic run in fifty ended in another state."}}, "run_times": {"relaxation_and_ground_state": ["The learned potential PET-MAD, first guess at the structure, which DFT may not use (8 atoms): 18 s on 4 vCPUs (AMD EPYC).", "r²SCAN+rVV10 single point, 6 runs (8 atoms): from 10 s (60 k-points, light settings) to 23 s (36 k-points, spin-polarised) on 4 vCPUs (Intel Xeon), summing to 83 s.", "r²SCAN+rVV10 single point, 13 runs: from 10 s (16 atoms, 32 k-points, spin-polarised, light settings) to 19 s (8 atoms, 175 k-points) on 16 vCPUs, summing to 3.1 min.", "r²SCAN+rVV10 relaxation, 3 runs (8 atoms): from 8 s (36 k-points, 2 steps) to 16 s (80 k-points, 10 steps) on 16 vCPUs (Intel Xeon), summing to 37 s.", "r²SCAN+rVV10 single point with band energies, 3 runs (8 atoms, 96 k-points): from 7 s (bands at 76 k-points) to 13 s (bands at 279 k-points) on 16 vCPUs (Intel Xeon), summing to 28 s.", "Together these used 74 vCPU-minutes."]}}